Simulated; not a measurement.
{"formula": "Rb4K2Fe2O5", "space_group": "C2/m", "property": "altermagnetism and spin splitting", "method": {"name": "r²SCAN+U (U = 2.5 eV on Fe)", "program": "dft", "known_error": "Its classing of a given order agreed with a second analysis for all 137 antiferromagnets in our tests, so it is as sure as the calculated order and structure."}, "notes": ["The remaining notes are on the crystal's structure and ground state.", "In our tests on oxides, the gap in r²SCAN with a U missed measured ones by 0.5 eV on average, and was about as often too wide as too narrow.", "r²SCAN+U can choose the wrong magnetic order, or give one to a crystal that really has none."], "values": {"is_altermagnet": false, "largest_spin_moment_within_a_sphere_μB": 3.21}, "structure": {"cell": {"a": 6.903, "b": 11.776, "c": 6.854, "beta": 90.56}, "sites": [["Rb", "4g", 0, 0.2421, 0], ["Rb", "4i", 0.3336, 0, 0.6815], ["K", "4h", 0, 0.2213, 0.5], ["Fe", "4i", 0.1978, 0, 0.195], ["O", "2a", 0, 0, 0], ["O", "8j", 0.2048, 0.3626, 0.712]], "relaxed_in": "r²SCAN+U (U = 2.5 eV on Fe)", "starting_structure": "a calculated one from the Open Quantum Materials Database"}, "ground_state": {"method": "r²SCAN+U", "program": "dft", "energy_above_hull_meV_per_atom": 0, "magnetic_order": "antiferromagnetic"}, "notes_on_the_results": {"notes": ["In the calculated order, spins are opposed in all of the Fe–Fe pairs at 3.80 Å and in all at 4.98 Å. The real crystal's pattern can be another.", "It isn't an altermagnet, since a translation takes one spin's atoms to the other's, which makes the two spins' bands the same at every k-point. None of the orders that were searched is one."]}}